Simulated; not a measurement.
{"property": "binding energies and charge levels of a defect pair", "host": "quartz-type GeO₂", "formula": "GeO2", "space_group": "P3_121", "defect": "Y on a site of Ge next to Y on a site of Ge", "symbol": "Y_Ge–Y_Ge", "method": "The defects' values and the gaps are calculated by DFT, and not measured. The main ones are the hybrid HSE06's, with PBE0's and r²SCAN's beside them where those were obtained. The program is the DFT code, a plane-wave PAW code, at 420 eV, with one mean-value k-point in each supercell. In every functional the cell is held at r²SCAN's lattice, and the host's sites and the distances between them are r²SCAN's. At each charge r²SCAN relaxed many starts in the small cell (sites, bonds made or broken, spins and random moves), and the best of those in the main cell. HSE06 then relaxed the best few at the charges that might be stable, with further starts where a carrier might settle on one atom. PBE0, whose gap is wider, relaxed HSE06's lowest states again. Charged cells have Kumagai and Oba's correction (Phys. Rev. B 89, 195205), by our own code, with the static permittivity. Band edges are the perfect crystal's in the same functional, a hybrid's from a coarse mesh plus r²SCAN's change to a fine one, and they aren't shifted to the measured gap. A state of the pair counts only if its parts' own sites are within 1.33 times the shortest distance between such sites, or a guest that has left its site is itself that near. A charge that had seemed stable with them further apart had a second search, for nearest pairs alone. Some of the pair's states weren't run in PBE0 or the large cell. A hybrid's band edges have the atoms where its own relaxed perfect supercell has them. As a check of the size, r²SCAN's lowest structures were relaxed again in the large cell. There is no spin–orbit coupling, dispersion term or vibrational energy. Each run's spin is collinear and fixed. Open shells with no net spin were tried only on dangling bonds in a covalent crystal, or where some moments had turned over by themselves. Holes on separate anions were mostly tried only with parallel spins, so their net spin is undecided.", "known_error": "Against 60 measured levels of pairs, most of them in Si and none a deep one in an oxide, this method's HSE06 missed by 0.09 eV on average and by at most 0.42, so close levels or spins may be in the wrong order, and 14 of the 60 came out metastable or at or beyond a band's edge. Against 18 measured binding energies HSE06 missed by 0.21 eV on average and by at most 0.74, nearly always binding too strongly. Other functionals' values weren't checked against measurements. Levels in wide-gap oxides and nitrides are probably less sure, since they move with the share of exact exchange. The large cell moved about 95% of r²SCAN's levels and bindings by 0.09 eV or less, though it tends to move a layered host's further. Searching 61 defects again, with three times the random moves, found a lower state in HSE06 for 5 of them, by 0.2 to 0.5 eV, and at 7 of 183 stable charges.", "definitions": "The two parts are nearest neighbours of their kinds of site, and an interstitial lies beside its partner or on an atom beside it. A binding energy is the separate parts' energy less the pair's, so it's positive where they attract. At a fixed charge the parts share it in the cheapest way that their counted states allow, which may leave a hole (h⁺) or an electron (e⁻) to the crystal. At a given Fermi level each has its own stable charge, and electrons come and go at that level. A neutral defect is the lowest of its neutral state and its charged ones with their carriers given to the crystal, at the band's edge or self-trapped. Each charge has the lowest sites, shape and spin that were found for it, so a level may join states on unlike sites. Levels are thermodynamic. Stable charges, structures and unlabelled values are HSE06's. A level at or just beyond an edge is of a localised state, and may lie inside the real gap, above all where HSE06's is too narrow. Another functional's values are for the same charges, from its own valence band, and may lie outside its own gap. They're left out where no such state was obtained in it, or its lowest isn't counted. A state isn't counted if a carrier has over 30% of its weight spread on the far half of the atoms, so shallow, hydrogen-like levels are missing, and such a donor or acceptor shows as charged across the gap. Nor is one in which the host breaks down at an extreme charge, by joining its anions with more holes than the parts bring or by further atoms leaving their sites, though most that have a milder charge's shape do count, as do most pairs with v_O at +2. Such states weren't searched in full. Where a note says that a state is so much lower as another defect, with its parts further apart or in a distorted cell, that is before any charge correction. A state's energy is its cell's less the perfect cell's, with its electrons exchanged at the valence band's top and no reservoir for its atoms. Its nearest atoms are in Å from its middle. An atom's moment is the spin in its share of the cell, which can be a neighbour's dangling bond's. A small v is a vacancy.", "notes_with_values_in_HSE06_unless_they_name_another_method": ["Some of these results are doubtful; see the notes after them."], "band_gap_eV": {"HSE06": 5.55, "PBE0": 6.29, "r2SCAN": 4.22}, "binding_energies": {"at_fixed_charge": [{"reaction": "Y_Ge(0) + Y_Ge(0) → Y_Ge–Y_Ge(0)", "doubt": "Undecided, since in HSE06 it would move by -0.5 eV with the rearranged states that aren't counted.", "binding_eV": {"HSE06": 2.7, "PBE0": 2.7, "r2SCAN": 2.43, "r2SCAN_in_the_large_cell": 2.26}}, {"reaction": "Y_Ge(-1) + Y_Ge(-1) → Y_Ge–Y_Ge(-2)", "binding_eV": {"HSE06": -0.3, "r2SCAN": -0.15}}], "by_fermi_level_in_HSE06": [{"fermi_level": "the host's own trapped hole's", "reaction": "Y_Ge(+2) + Y_Ge(+2) + 4 e⁻ → Y_Ge–Y_Ge(0)", "doubt": "Undecided, since in HSE06 it would move by -1.2 eV with the rearranged states that aren't counted.", "binding_eV": {"HSE06": -0.49}}, {"fermi_level": "mid-gap", "reaction": "Y_Ge(-1) + Y_Ge(-1) → Y_Ge–Y_Ge(0) + 2 e⁻", "binding_eV": {"HSE06": 0.69}}, {"fermi_level": "the conduction band's bottom", "reaction": "Y_Ge(-1) + Y_Ge(-1) → Y_Ge–Y_Ge(-2)", "binding_eV": {"HSE06": -0.3}}], "between_neutral_defects_in_HSE06": {"binding_eV": {"HSE06": 2.7}, "with_their_carriers_in_the_crystal": []}}, "stable_charges_in_HSE06": [0, -2], "charge_transition_levels": [{"transition": "(0/-2)", "above_valence_band_eV": {"HSE06": 3.27, "r2SCAN": 2.26}, "below_conduction_band_in_HSE06_eV": 2.28}], "levels_of_metastable_charges_between": [{"transition": "(0/-1)", "above_valence_band_eV": {"HSE06": 3.4, "r2SCAN": 2.29}, "below_conduction_band_in_HSE06_eV": 2.16}, {"transition": "(-1/-2)", "above_valence_band_eV": {"HSE06": 3.14, "r2SCAN": 2.24}, "below_conduction_band_in_HSE06_eV": 2.41}], "parts_alone": {"Y_Ge": {"stable_charges_in_HSE06": [2, 1, 0, -1], "charge_transition_levels": [{"transition": "(+2/+1)", "above_valence_band_eV": {"HSE06": 0.55, "PBE0": 0.95}, "below_conduction_band_in_HSE06_eV": 5.0}, {"transition": "(+1/0)", "above_valence_band_eV": {"HSE06": 1.14, "PBE0": 1.53}, "below_conduction_band_in_HSE06_eV": 4.41}, {"transition": "(0/-1)", "above_valence_band_eV": {"HSE06": 1.77, "PBE0": 2.17, "r2SCAN": 0.97, "r2SCAN_in_the_large_cell": 0.98}, "below_conduction_band_in_HSE06_eV": 3.78}]}}, "states": [{"method": "HSE06", "charge": 0, "stable_for_fermi_levels_eV": [0.0, 3.27], "net_spin_μB": 0, "structure": "One O lies between the sites, with 1 O at 1.43 Å, 1 Ge at 1.80 Å and 1 Y at 2.52 Å. One O lies between the sites, with 1 Ge at 1.71 Å and 2 Y at 2.23 to 2.29 Å. One Y lies between the sites, with 7 O at 2.08 to 3.06 Å. One Y lies 0.74 Å from a 4-fold site of Ge, with 6 O at 2.08 to 2.89 Å. A 4-fold site of Ge is empty, 2.97 Å from the O, 1.43 Å from the O and 1.37 Å from the Y. A 2-fold site of O is empty, 1.29 Å from the O, 1.56 Å from the O and 1.42 Å from the Y. A 2-fold site of O is empty, 3.79 Å from the O, 1.35 Å from the O and 3.04 Å from the Y. Of the host's other atoms, these have drawn apart: Ge–O from 1.74 to 2.60 Å.", "energy_eV": {"HSE06": 884.928}, "of_which_Kumagai_Oba_correction_eV": 0, "nearest_atoms": ["O -1.32 2.03 0.06", "O -0.06 -0.10 0.65", "Y 0.42 0.83 -1.31", "Y 1.05 -2.10 0.85", "O -2.26 3.04 0.44", "Ge -1.08 0.98 1.50", "O -0.60 -0.71 -2.26", "O 2.00 -0.53 -1.01", "O 2.26 -3.17 -0.46", "O 2.03 -2.31 2.73", "O -0.09 -3.78 1.60", "O -0.57 2.12 -3.07"], "next_state_found": {"method": "HSE06", "higher_by_eV": {"HSE06": 0.09}, "net_spin_μB": 0, "structure": "One O lies between the sites, with 1 O at 1.44 Å and 2 Y at 2.24 to 2.36 Å. One Y lies between the sites, with 7 O at 2.10 to 2.63 Å. One Y lies 0.80 Å from a 4-fold site of Ge, with 6 O at 2.08 to 3.02 Å. A 4-fold site of Ge is empty, 1.29 Å from the O, 1.50 Å from the Y and 2.37 Å from the Y. A 2-fold site of O is empty, 1.53 Å from the O, 3.19 Å from the Y and 1.12 Å from the Y. The two empty sites are 1.75 Å apart."}}, {"method": "HSE06", "charge": -1, "stable_for_fermi_levels_eV": null, "net_spin_μB": 1, "structure": "One O lies between the sites, with 2 Ge at 1.77 to 1.93 Å and 1 Y at 2.37 Å. One O lies between the sites, with 1 Ge at 1.73 Å and 2 Y at 2.24 to 2.28 Å. One Y lies between the sites, with 7 O at 2.10 to 3.02 Å. One Y lies 0.80 Å from a 4-fold site of Ge, with 6 O at 2.10 to 2.91 Å. A 4-fold site of Ge is empty, 2.97 Å from the O, 1.41 Å from the O and 1.43 Å from the Y. A 2-fold site of O is empty, 1.28 Å from the O, 1.49 Å from the O and 1.44 Å from the Y. A 2-fold site of O is empty, 3.93 Å from the O, 1.40 Å from the O and 3.10 Å from the Y. Of the host's other atoms, these have drawn apart: Ge–O from 1.74 to 2.81 Å. Its largest moments, in μB, are 0.89 on O.", "energy_eV": {"HSE06": 888.324}, "of_which_Kumagai_Oba_correction_eV": 0.019}, {"method": "HSE06", "charge": -2, "stable_for_fermi_levels_eV": [3.27, 5.55], "net_spin_μB": 0, "structure": "One O lies between the sites, with 2 Ge at 1.87 to 1.89 Å, 1 Y at 2.16 Å and 1 O at 2.36 Å. One O lies between the sites, with 1 Ge at 1.85 Å and 2 Y at 2.20 to 2.31 Å. One Y lies about midway between a 4-fold site of Ge and a 2-fold site of O, both empty, with 6 O at 2.11 to 3.00 Å. One Y lies between the sites, with 6 O at 2.12 to 2.71 Å. A 4-fold site of Ge is empty, 2.88 Å from the O, 1.43 Å from the O and 2.32 Å from the Y. A 2-fold site of O is empty, 1.22 Å from the O, 1.40 Å from the O and 3.55 Å from the Y. The two empty sites are 1.74 Å apart.", "energy_eV": {"HSE06": 891.465}, "of_which_Kumagai_Oba_correction_eV": 0.534, "nearest_atoms": ["O -1.36 1.65 0.20", "O 0.42 0.11 -0.78", "Y 1.58 -1.87 -1.06", "Y -0.61 -0.14 1.15", "Ge -0.27 1.74 -1.33", "O 1.32 -0.02 2.05", "Ge -1.83 3.48 0.31", "O -0.33 -2.22 0.80", "O 1.98 -3.51 0.22", "O 1.21 -3.01 -2.82", "O 3.61 -1.87 -1.87", "O -0.82 3.50 -1.16", "O -1.31 1.25 2.94"], "next_state_found": {"method": "HSE06", "higher_by_eV": {"HSE06": 0.05}, "net_spin_μB": 0, "structure": "One O lies between the sites, with 2 Ge at 1.88 Å, 1 Y at 2.16 Å and 1 O at 2.36 Å. One O lies between the sites, with 1 Ge at 1.84 Å and 2 Y at 2.22 to 2.32 Å. One Y lies between the sites, with 7 O at 2.13 to 3.01 Å. One Y lies about midway between a 2-fold site of O and a 4-fold site of Ge, both empty, with 6 O at 2.13 to 2.92 Å. A 4-fold site of Ge is empty, 2.95 Å from the O, 1.43 Å from the O and 1.43 Å from the Y. A 2-fold site of O is empty, 1.28 Å from the O, 1.35 Å from the O and 1.46 Å from the Y. The two empty sites are 1.74 Å apart."}}], "search": {"charges_tried": [-4, -3, -2, -1, 0, 1, 2], "r2SCAN_relaxations_in_the_small_cell": 340, "r2SCAN_relaxations_in_the_main_cell": 44, "HSE06_relaxations": 33}, "host_crystal": {"lattice": "relaxed in r²SCAN", "primitive_cell_Å": ["4.9865 0.0000 0.0000", "-2.4932 4.3184 0.0000", "0.0000 0.0000 5.6772"], "atoms_Å": ["Ge 2.2495 0.0000 1.8924", "Ge -1.1247 1.9481 3.7848", "Ge 1.3685 2.3703 0.0000", "O -1.2737 3.0090 2.4028", "O 0.5242 1.7109 4.2952", "O 0.7495 3.9169 0.5104", "O 3.2427 0.4015 3.2744", "O 1.2196 1.3094 1.3820", "O 3.0174 2.6075 5.1668"], "static_permittivity_in_r2SCAN_xx_yy_zz": [5.9, 5.9, 6.0], "supercells": {"small": {"atoms": 72, "nearest_image_Å": 10.3}, "main": {"atoms": 126, "nearest_image_Å": 12.4, "matrix": [[0, 1, -2], [2, -1, 0], [-3, -2, 0]], "k_point": [0.23, 0.353, -0.208]}, "large": {"atoms": 270, "nearest_image_Å": 16}}}, "notes_on_the_results": {"notes_with_values_in_HSE06_unless_they_name_another_method": ["Y_Ge–Y_Ge(-2) was, in r²SCAN, 0.40 eV lower with its parts further apart, which isn't counted.", "Y_Ge–Y_Ge(-2) was, in HSE06, 0.51 eV lower with its parts further apart, which isn't counted.", "Y_Ge–Y_Ge(-2) fits a point charge poorly, so its correction may be off by 0.2 eV, by a rough estimate.", "No state of Y_Ge–Y_Ge(-3) was found, as each relaxation that ended had changed it into other defects or distorted the whole cell.", "Y_Ge–Y_Ge(+1) has a state in which atoms of the host have joined or left their sites to take the further holes, which isn't counted. It would lie under the less positive charges for a Fermi level below 2.33 eV.", "Y_Ge–Y_Ge(+2) has a state in which atoms of the host have joined or left their sites to take the further holes, which isn't counted. It would lie under the less positive charges for a Fermi level below 2.26 eV.", "Y_Ge(+2) has another spin within 0.1 eV, so its spin is undecided.", "Y_Ge(+1) has another spin within 0.1 eV, so its spin is undecided.", "In r²SCAN, at some Fermi levels, the atoms of Y_Ge are lower as another defect of charge +3, which isn't counted. There: One Ge lies between the sites, with 5 O at 1.79 to 1.95 Å and 1 Ge at 2.71 Å. One O lies between the sites, with 2 O at 1.43 to 1.48 Å and 1 Y at 2.95 Å. One Y lies 0.73 Å from a 2-fold site of O, with 7 O at 2.00 to 2.95 Å. One O lies between the sites, with 1 Ge at 1.72 Å and 1 Y at 2.00 Å. A 4-fold site of Ge is empty, 1.59 Å from the Ge, 4.27 Å from the O and 1.68 Å from the Y. A 2-fold site of O is empty, 5.96 Å from the Ge, 2.49 Å from the O and 2.76 Å from the Y. A 4-fold site of Ge is empty, 4.66 Å from the Ge, 1.46 Å from the O and 1.64 Å from the Y.", "Y_Ge(+1) has a state in which atoms of the host have joined or left their sites to take the further holes, which isn't counted. It would lie under the less positive charges for a Fermi level below 2.00 eV. The state that is given lies 1.09 eV above it.", "Y_Ge(+2) has a state in which atoms of the host have joined or left their sites to take the further holes, which isn't counted. It would lie under the less positive charges for a Fermi level below 1.52 eV. The state that is given lies 1.35 eV above it.", "The search of Y_Ge(+2) was cut short, or few of its relaxations ended as this defect, so a lower state may be missing.", "Y_Ge(+3) has a state in which atoms of the host have joined or left their sites to take the further holes, which isn't counted. It would lie under the less positive charges for a Fermi level below 1.52 eV.", "In HSE06 the host traps a hole by itself, 0.04 eV from the band's edge, so a further one that a defect holds no more than 0.05 eV deeper isn't counted."]}, "run_times": ["search of many r²SCAN relaxations, four at a time, in the small cell, 9 runs (72 atoms): 564 to 1,556 s each on 16 vCPUs (AMD EPYC, Intel Xeon).", "r²SCAN relaxation, in the main cell, 45 runs: 32 to 306 s each on 8 vCPUs (AMD EPYC, Intel Xeon).", "HSE06 band edges, in the primitive cell (9 atoms): 16 s on 32 vCPUs (AMD EPYC).", "r²SCAN band edges, in the primitive cell, 2 runs (9 atoms): 5 to 15 s each on 32 vCPUs (AMD EPYC).", "HSE06 relaxation, in the main cell, 28 runs: 5 to 25 s each on one H100.", "HSE06 relaxation, in the main cell, which ended unfinished, 2 runs: 38 to 39 s each on one H100.", "r²SCAN relaxation, in the large cell, 3 runs: 4 to 6 s each on one H100.", "PBE0 relaxation, in the main cell, 3 runs: 5 to 6 s each on one H100.", "PBE0 band edges, in the primitive cell (9 atoms): 15 s on 32 vCPUs (AMD EPYC).", "HSE06 relaxation, in the main cell, 6 runs: 1,017 to 3,022 s each on 16 vCPUs (Intel Xeon).", "HSE06 band edges, in the primitive cell (9 atoms): 63 s on 16 vCPUs (Intel Xeon).", "PBE0 band edges, in the primitive cell (9 atoms): 44 s on 16 vCPUs (Intel Xeon)."]}